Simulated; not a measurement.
{"formula": "C6H11N3", "space_group": "C2/c", "property": "point defect", "of": {"defect": "Si on N's site", "site": ["N", "8f", 0.0951, 0.067, 0.0851]}, "method": {"name": "r²SCAN+rVV10 supercell at one k-point, searched from several starting structures in PBEsol, corrected for its size, and set against HSE06's band edges", "program": "VASP 6.6.1, with our DFT code for the band edges and the permittivity, and pydefect 0.10.1 for the correction", "known_error": "Twenty-four acceptors' levels were 0.26 eV from measured ones on average, and mostly too deep; formation energies were 0.5 eV off for Schottky and Frenkel pairs, nearly all in halides, and a like calculation of neutral oxygen vacancies was 0.8 eV off."}, "notes": ["Charges from +1 to −1 were calculated, in a supercell of 160 atoms whose images lie 10.0 Å apart. There, at one mean-value k-point, away from Γ, VASP relaxed twelve defect structures with PBEsol, and then, with r²SCAN+rVV10, the best at each charge that the defect held. A relaxation stops, often at its first step in the second functional, once it is predicted to gain under 4 meV more in the first or 8 meV in the second, and that gain is counted. One that runs out of steps may have up to 50 meV left. The size correction (after Kumagai and Oba) uses a static permittivity of 2.9 to 3.5 by axis. Of two sites it is on the one that is lowest at a charge of −1, by 0.80 eV in PBEsol. Its other charges were started only there, and on another site its levels may differ.", "Only the nearest neighbours are listed, so longer bonds may be left out.", "The remaining notes are on the crystal's structure and ground state.", "In a crystal of molecules, the gap in r²SCAN+rVV10 was typically 35 to 45% narrower than by G₀W₀ in our tests."], "caution": "Some of these results are doubtful; see the notes after them.", "values": {"stable_charges": null, "transition_levels": null, "formation_energy_with_fermi_level_at_valence_band_top_eV": null, "formation_energy_with_fermi_level_in_mid_gap_eV": null}, "structure": {"cell": {"a": 18.629, "b": 7.373, "c": 9.602, "beta": 101.21}, "sites": [["C", "8f", 0.049, 0.2235, 0.0972], ["C", "8f", 0.0766, 0.3555, -0.0039], ["C", "8f", 0.1001, 0.0807, 0.6864], ["C", "8f", 0.1586, 0.1373, 0.0509], ["C", "8f", 0.1558, 0.2173, 0.6544], ["C", "8f", 0.2286, 0.1232, 0.6586], ["H", "8f", 0.0089, 0.1883, 0.4318], ["H", "8f", 0.0447, 0.3409, 0.8872], ["H", "8f", 0.0459, 0.1421, 0.6764], ["H", "8f", 0.0605, 0.2759, 0.207], ["H", "8f", 0.072, 0.4965, 0.0274], ["H", "8f", 0.1162, 0.0299, 0.7958], ["H", "8f", 0.137, 0.2745, 0.5484], ["H", "8f", 0.1619, 0.3268, 0.7321], ["H", "8f", 0.2321, 0.2841, 0.3751], ["H", "8f", 0.2481, 0.4186, 0.2321], ["H", "8f", 0.2653, 0.0922, 0.0396], ["N", "8f", 0.0951, 0.067, 0.0851], ["N", "8f", 0.1529, 0.3031, 0.002], ["N", "8f", 0.2185, 0.0318, 0.0621]], "relaxed_in": "r²SCAN+rVV10", "starting_structure": "a measured one from the Crystallography Open Database"}, "ground_state": {"method": "r²SCAN+rVV10", "program": "our DFT code", "energy_above_hull_meV_per_atom": 141, "magnetic_order": "none"}, "notes_on_the_results": {"notes": ["The band edges are HSE06's, by our DFT code, 5.4 eV apart. Aligned by the mean electrostatic potential, HSE06's valence-band top lies 0.54 eV below r²SCAN+rVV10's, and its conduction-band bottom 0.44 eV above r²SCAN+rVV10's, whose gap is 4.39 eV with the supercell's settings. Unless it is said below, a deep level stays put while those edges move, so its depth changes by that edge's shift.", "The defect's levels aren't settled, since at a charge of +1 the whole cell rearranged. Started from the same rearrangement, the perfect supercell gains nothing that matters in PBEsol, so the rearrangement is the defect's own, and reaches too far for this cell.", "The study goes on without counting those runs of the defect, so none of the numbers below is settled. As the Fermi level rises through the gap, the defect's charge goes from +1 to 0, then −1. (+1/0) lies 0.68 eV above the valence-band top and 4.69 eV below the conduction-band bottom. (0/−1) lies 2.91 eV above the valence-band top and 2.46 eV below the conduction-band bottom. A missing state could only deepen the acceptor level.", "At a charge of −1, it has 3 C at 1.90 to 1.95 Å, where N had 3 C at 1.39 to 1.46 Å, and lies 1.2 Å off the site, and 3 H atoms have moved 1.4 to 1.7 Å off their sites. At a charge of 0, with one unpaired electron and 57% of the atoms' spin on one Si, it has 3 C at 1.88 Å, where N had 3 C at 1.39 to 1.46 Å, and lies 1.0 Å off the site, and 3 H atoms have moved 1.3 to 1.6 Å off their sites. At a charge of +1, it has 1 H at 1.67 Å and 3 C at 1.84 to 1.87 Å, where N had 3 C at 1.39 to 1.46 Å, and lies 0.6 Å off the site, and 4 H atoms have moved 1.1 to 1.2 Å off their sites.", "Formation energy, not settled: 4.25 eV with the Fermi level in mid-gap (3.57 eV at the valence-band top and 1.79 eV at the conduction-band bottom), with chemical potentials, counted from the elements at 0 K, of −2.52 eV for Si and −0.49 eV for N, in equilibrium with elemental C, solid CH₄ from the Materials Project, solid NH₃ from the Materials Project and solid Si₂N₃H from Alexandria. By these energies the crystal can't form from H₂ and N₂ at 1000 K and 1 bar (−0.71 eV for H and −1.03 eV for N), so, of the growths that its competing phases allow, the one that needs the least of those gases is taken, whether or not it is the best. These energies put the crystal 141 meV per atom above its competing phases of other formulas, so it is taken as level with them, which narrows the chemical potentials' range or fixes them.", "At a charge of −1 the defect can capture a hole from the valence-band top, which frees 2.91 eV. Its luminescence isn't settled, since its levels aren't, so these numbers are only for information. The atoms then move, by 3.0 amu^½ Å in mass-weighted distance, and give 0.65 eV to phonons, so the emission peaks at 2.26 eV. Of that relaxation, 0.13 eV is the correction for the cell's size, mostly for the ions' polarisation beyond it. The motion and its forces are only those within the cell. By the forces that set off that motion, the phonons' mean energy is 88 meV, and so the Huang–Rhys factor is 7.4. That makes the band 0.56 eV wide at half its height in the cold, and 0.58 eV at 300 K. The two states' parabolas cross 2.0 eV up, which is the classical barrier to capture without light. Any error in HSE06's gap passes into these energies.", "At a charge of +1 at least one starting structure didn't settle, or rearranged the whole cell, and is left out. It didn't settle on every site, so a lower one may have been missed.", "These further numbers aren't settled. Another state at a charge of +1 isn't counted, since the whole cell rearranged. If it is counted, then by r²SCAN+rVV10's own states, at +1, 0 and −1, (+1/0) lies 1.16 eV above the valence-band top.", "The remaining notes are on the crystal's structure and ground state.", "Its volume ends 6% smaller than in the measured structure from which it began. The calculation leaves out thermal and zero-point expansion."]}, "run_times": {"this_property": ["Our DFT code, r²SCAN single point, 2 runs (80 atoms): 8 s (15 k-points) and 40 s (72 k-points) on 16 vCPUs (Intel Xeon).", "Our DFT code, r²SCAN single point with band energies, 3 runs (80 atoms): from 11 s (15 k-points, bands at 16 k-points) to 25 s (15 k-points, bands at 51 k-points) on 16 vCPUs, summing to 54 s.", "Our DFT code, HSE06 single point with band energies (80 atoms, 9 k-points, bands at 2 k-points): 4.7 min on 16 vCPUs (Intel Xeon).", "Our DFT code, r²SCAN DFPT Γ-point phonons, permittivity and Born charges with their ground state (80 atoms, 15 k-points, further k-points of its own for the field's response): 3.6 min on 16 vCPUs (Intel Xeon).", "pydefect, finite-size charge corrections, 13 runs: 2 to 3 s each on 4 vCPUs, summing to 31 s.", "Its runs, timed or not, include those on the perfect crystal, and any on an element, but not those behind its hull of competing phases."]}}